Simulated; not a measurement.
{"formula": "CdSnAs2", "space_group": "I-42d", "property": "relaxed structure and ground state", "method": {"name": "BEEF-vdW", "program": "VASP 6.6.1", "in_general": "The crystal is relaxed with density functional theory in VASP, a plane-wave PAW code, using BEEF-vdW, a nonlocal van der Waals functional that was trained on molecules, solids and surfaces, with spin. DFT starts from a learned potential's guess (PET-MAD or PET-OMat) where that lies near the starting structure, and from the starting structure too where the guess goes far. A few collinear magnetic orders are tried wherever a moment survives, and the relaxation keeps the starting symmetry unless such an order lowers it. All this is at 0 K, for perfectly ordered crystals, without zero-point energy, spin–orbit coupling or a Hubbard U. VASP gives the energies, forces and stresses, and our own optimiser moves the atoms and the cell, with the stress corrected for the finite cutoff."}, "structure": {"cell": {"a": 6.269, "c": 12.268}, "sites": [["Cd", "4a", 0, 0, 0], ["Sn", "4b", 0, 0, 0.5], ["As", "8d", 0.2545, 0.25, 0.125]], "relaxed_in": "BEEF-vdW", "starting_structure": "a calculated one from the Materials Project", "before_relaxation": {"space_group": "I-42d", "cell": {"a": 6.146, "c": 12.042}, "sites": [["Cd", "4a", 0, 0, 0], ["Sn", "4b", 0, 0, 0.5], ["As", "8d", 0.2546, 0.25, 0.125]]}}, "values": {"volume_Å3_per_atom": 30.14, "density_g_per_cm3": 5.25, "formation_energy_eV_per_atom": -0.13, "band_gap_eV": 0.0, "magnetic_order": "none"}, "notes_on_the_results": {"notes": ["Relaxed CdSnAs₂: space group I-42d, 8 atoms in the primitive cell, 30.14 Å³ per atom, 5.25 g/cm³", "Neighbours: Cd has 4 As at 2.71 Å [CdAs₄ tetrahedron]. Sn has 4 As at 2.68 Å [SnAs₄ tetrahedron]. As has 2 Sn at 2.68 Å and 2 Cd at 2.71 Å.", "Formation energy: −0.130 eV per atom, from hcp Cd (space group P6_3/mmc), grey Sn (space group Fd-3m) and grey As (space group R-3m).", "Magnetism: no moments survive from a start with parallel spins.", "Band gap (BEEF-vdW): none, or under 0.05 eV, as the valence and conduction bands touch or nearly do. They are at most 0.01 eV apart, and the search goes no further. The density of states at the Fermi level, averaged over about 0.1 eV, is under 0.02 per eV per atom."]}, "run_times": {"this_calculation": ["VASP, BEEF-vdW single point, 3 runs (8 atoms): from 47 s (3×3×3 k-mesh, spin-polarised, light settings) to 60 s (75 k-points) on 16 vCPUs, summing to 2.8 min.", "The learned potential PET-OMat, finite-difference Hessian to precondition DFT's relaxation (8 atoms): 7 s on 4 vCPUs (AMD EPYC).", "VASP, BEEF-vdW relaxation (8 atoms, 75 k-points, 3 steps): 2.1 min on 16 vCPUs (Intel Xeon).", "VASP, BEEF-vdW single point with band energies (8 atoms, 75 k-points, bands at 320 k-points): 8.5 min on 16 vCPUs (AMD EPYC).", "Together these used 3.6 vCPU-hours."]}}